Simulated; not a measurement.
{"formula": "NaCuZrS3", "space_group": "Cmcm", "property": "point defect", "of": {"defect": "Tb on Na's site"}, "method": {"name": "DD-RSH-CAM supercell at one k-point, with the atoms held where r²SCAN left them after a search in PBEsol, and corrected for its size, with the 4f electrons of Tb held in the core, as many as Tb³⁺ has", "program": "VASP 6.6.1, with our DFT code for the band gap and the permittivities, and pydefect 0.10.1 for the correction", "known_error": "This sort of defect wasn't checked systematically, but donors' levels deeper than 0.1 eV were 0.4 eV from measured ones on average, and anion vacancies' 0.2 eV; any level at which the 4f shell of Tb gains or loses an electron is missing, and so is any charge that needs one."}, "notes": ["Charges from +2 to 0 were calculated, in a supercell of 60 atoms whose images lie 9.8 Å apart. There, at one mean-value k-point, away from Γ, VASP relaxed ten defect structures with PBEsol, and then, with r²SCAN, the best at each charge that the defect held. A relaxation stops, often at its first step in the second functional, once it is predicted to gain under 4 meV more in the first or 8 meV in the second, and that gain is counted. One that runs out of steps may have up to 50 meV left. The size correction (after Kumagai and Oba) uses a static permittivity of 10 to 69 by axis.", "The remaining notes are on the crystal's structure and ground state.", "r²SCAN puts Cu's and Ag's filled d levels too high, so such a compound's gap is typically 0.6 to 1.1 eV too narrow, and can close."], "caution": "Some of these results are doubtful; see the notes after them.", "values": {"stable_charges": null, "transition_levels": null}, "structure": {"cell": {"a": 3.704, "b": 12.969, "c": 9.782}, "sites": [["Na", "4c", 0, 0.2501, 0.25], ["Cu", "4c", 0, 0.5302, 0.25], ["Zr", "4a", 0, 0, 0], ["S", "4c", 0, 0.9229, 0.25], ["S", "8f", 0, 0.3693, 0.5604]], "relaxed_in": "r²SCAN", "starting_structure": "a calculated one from the Materials Project"}, "ground_state": {"method": "r²SCAN", "program": "our DFT code", "energy_above_hull_meV_per_atom": 0, "magnetic_order": "none"}, "notes_on_the_results": {"notes": ["VASP then ran DD-RSH-CAM on two of the defect's structures and on the perfect cell, with the atoms held. Those are the states that were stable in r²SCAN or might become so, and the hybrid hasn't tested any other charge. The valence-band top is the perfect cell's highest level, moved by r²SCAN's step from its k-point to the true top, and the gap of 1.7 eV is DD-RSH-CAM's by our DFT code. DD-RSH-CAM's share of exact exchange falls from 100% at short range to 13% at long range, which is the inverse of the crystal's electronic permittivity, and is half way between at 0.4 Å. Where a band edge is made of d levels whose shell isn't full, DD-RSH-CAM's gap can be far too wide: by 1 to 3 eV in the monoxides from MnO to NiO (Liu et al., 2020, J. Phys.: Condens. Matter 32, 015502). In our tests it is 0.7 eV too wide in TiO₂, whose shell is empty, and in LiCoO₂, whose cobalt has no moment, it is 6.5 eV where HSE06 gives 4.2. In our tests DD-RSH-CAM gives Cu₂O its measured gap, but makes those of CuCl, CuBr and CuI 0.5 to 0.8 eV too wide.", "Its levels in DD-RSH-CAM aren't settled, since at a charge of +1 a carrier has a wide orbital, which in so small a cell gains up to 0.2 eV too much by exchange with itself.", "Counting from the valence-band top, the study from r²SCAN's energies, in HSE06's gap of 1.4 eV, has (+2/+1) at 1.20 eV; (+1/0) not settled. That puts (+2/+1) 0.20 eV below HSE06's conduction-band bottom. That study's energy at a charge of +1 isn't plain r²SCAN's, whose self-interaction tends to spread a carrier. The trapped electron's energy is taken from its orbital, as calculated in the same structure without that carrier. Not all of that study's levels are settled.", "These further numbers aren't settled. By DD-RSH-CAM's own states, at +2 and +1, (+2/+1) lies 0.10 eV below the conduction-band bottom. The energy of so spread an electron depends on the cell. At its one k-point, the perfect crystal's lowest empty level lies 0.40 eV above the conduction-band bottom, and the electron gains up to 0.22 eV by exchange with itself."]}, "run_times": {"this_property": ["Our DFT code, r²SCAN DFPT permittivity and Born charges with their ground state (12 atoms, 120 k-points, 675-point k-mesh for the density and further k-points of its own for the field's response): 1.8 min on 16 vCPUs (AMD EPYC).", "Our DFT code, RPA@r²SCAN dielectric matrix at one q-point with its ground state (12 atoms, 3 k-points, 980 empty bands, 150 eV screening cutoff): 13 s on 16 vCPUs (AMD EPYC).", "Our DFT code, DD-RSH-CAM single point (12 atoms, 96 k-points): 2.3 min on 16 vCPUs (AMD EPYC).", "Our DFT code, DD-RSH-CAM's screened stand-in single point with band energies (12 atoms, 96 k-points, bands at 1 k-point): 2.1 min on 16 vCPUs (AMD EPYC).", "Our DFT code, r²SCAN single point (12 atoms, 48 k-points): 5 s on 4 vCPUs (AMD EPYC).", "Our DFT code, HSE06 single point with band energies (12 atoms, 96 k-points, bands at 1 k-point): 95 s on 16 vCPUs (AMD EPYC).", "Our DFT code, r²SCAN single point with band energies (12 atoms, 96 k-points, bands at 4 k-points): 12 s on 4 vCPUs (AMD EPYC).", "Our DFT code, r²SCAN DFPT Γ-point phonons, permittivity and Born charges with their ground state (12 atoms, 120 k-points, 675-point k-mesh for the density and further k-points of its own for the field's response): 2.2 min on 16 vCPUs (AMD EPYC).", "pydefect, finite-size charge corrections, 14 runs: 3 to 13 s each on 4 vCPUs (AMD EPYC), summing to 70 s.", "Its runs, timed or not, include those on the perfect crystal, and the semilocal search for the defect's structures."]}}